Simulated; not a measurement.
{"formula": "Mg2C3", "space_group": "C2/m", "property": "surface energy and band edges", "of": {"face": "(2 0 -1)", "termination": "C, with Mg at 0.17 Å, C at 0.36 Å and Mg at 0.55 Å beneath it as cut"}, "method": {"name": "r²SCAN on a slab, with HSE06 for the band edges that are marked so", "program": "dft", "known_error": "In our tests on ten faces, ionisation energies were on average 0.4 eV off in HSE06 and 0.8 in r²SCAN, and up to 1.1 and 1.7 too low (MgO), and seven faces' affinities 0.3 and 0.4 eV off on average, and up to 0.9 and 1.2; the surface energy is untested."}, "notes": ["The cut breaks 25.7 Mg–C (2.31 to 2.50 Å) bonds per nm², for the two new faces together.", "The slab is bare and stoichiometric. A learned potential (PET-OMat) chose its cut and starting positions, from which r²SCAN relaxed it, with its middle held. A reconstruction may have been missed.", "The remaining notes are on the crystal's structure and ground state.", "The gap in r²SCAN is typically 20 to 30% too narrow, by our tests."], "caution": "The crystal's structure or ground state is in some doubt; see the notes after the results.", "values": {"surface_energy_J_per_m2": 0.89, "ionisation_energy_eV": 4.08, "electron_affinity_eV": 2.21, "ionisation_energy_hse06_eV": 4.38, "electron_affinity_hse06_eV": 2.07, "gap_at_face_eV": 1.86, "tensile_surface_stress_averaged_over_directions_N_per_m": 1.7, "outer_atoms_move_out_from_slab_middle_A": {"C": -0.02}}, "structure": {"cell": {"a": 4.773, "b": 4.678, "c": 5.012, "beta": 104.31}, "sites": [["Mg", "4i", 0.3083, 0, 0.6984], ["C", "2a", 0, 0, 0], ["C", "4i", 0.1957, 0, 0.2386]], "relaxed_in": "r²SCAN", "starting_structure": "a calculated one from the Materials Cloud three-dimensional crystals database, as copied in the data set Massive Atomic Diversity", "slab": {"atoms": 45, "thickness_A": 20.9, "surface_cell": {"a": 4.68, "b": 5.51, "gamma": 64.9}}}, "ground_state": {"method": "r²SCAN", "program": "dft", "energy_above_hull_meV_per_atom": 112, "magnetic_order": "none"}, "notes_on_the_results": {"notes": ["The remaining notes are on the crystal's structure and ground state.", "Another structure of this formula, one from the Materials Project in space group Pnnm, lies 53 meV per atom below the crystal."]}, "run_times": {"this_property": ["The learned potential PET-OMat, first guess at the structure, which DFT may not use (5 atoms): 12 s on 4 vCPUs (AMD EPYC).", "The learned potential PET-OMat, screening and relaxations of candidate slabs, 3 runs (at most 128 atoms): from 30 s (1 face) to 4.4 min (14 faces) on 16 vCPUs, summing to 5.6 min.", "r²SCAN relaxation in a fixed cell, 5 runs (cell with vacuum): from 9 s (25 atoms, 25 k-points, 3 steps) to 15 s (45 atoms, 16 k-points, 2 steps) on 16 vCPUs (AMD EPYC), summing to 60 s.", "r²SCAN relaxation in a fixed cell (15 atoms, 25 k-points, cell with vacuum, 7 steps): 13 s on 4 vCPUs (AMD EPYC).", "r²SCAN single point, 10 runs: from 4 s (5 atoms, 180 k-points) to 20 s (30 atoms, 25 k-points, cell with vacuum) on 4 vCPUs (AMD EPYC), summing to 1.8 min.", "r²SCAN single point, 2 runs (45 atoms, cell with vacuum): 11 s (25 k-points) and 11 s (20 k-points) on 16 vCPUs (AMD EPYC).", "r²SCAN single point with band energies, 3 runs (cell with vacuum): from 11 s (25 atoms, 36 k-points, bands at 43 k-points) to 24 s (45 atoms, 20 k-points, bands at 38 k-points) on 16 vCPUs (AMD EPYC), summing to 57 s.", "r²SCAN single point with band energies, 2 runs (5 atoms, bands at 1 k-point): 5 s (192 k-points) and 6 s (147 k-points) on 4 vCPUs (AMD EPYC).", "HSE06 single point with band energies (5 atoms, 192 k-points, bands at 5 k-points): 11 s on 16 vCPUs (AMD EPYC).", "HSE06 single point, 3 runs (cell with vacuum): from 31 s (15 atoms, 16 k-points) to 72 s (30 atoms, 9 k-points) on 16 vCPUs (AMD EPYC), summing to 2.9 min.", "Together these used 3.1 vCPU-hours.", "These runs were for 3 cuts of its faces together."]}}